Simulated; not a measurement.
{"material": "amorphous SiO₂/largely crystalline HfO₂ with an oxide layer of 50% Rb and 50% Sr, at 10.9×10¹⁴ cations/cm²", "family": "thinner and thicker dipole layers between amorphous silica and largely crystalline hafnia", "design": {"dopant": "Rb", "codopant": "Sr", "share": 50, "cations": 12}, "added_cations_1e14_per_cm2": {"Rb": 5.44, "Sr": 5.44}, "method": "Learned potentials made this structure. NEP89 quenched the two films, and PET-MAD relaxed them, and then, with every mass set to 25 u, melted the middle of the stack at 5000 K, held it at 3200 K for 4.5 ps, cooled it to 1400 K in 9 ps and then to 100 K, and relaxed it. r²SCAN at 500 eV (PAW, Γ point, dipole correction) then relaxed it for up to 12 steps, towards 0.12 eV/Å. Atoms tagged 0 stayed where the potentials put them, and those tagged 2 moved as one body. The undoped stacks' and crystalline oxides' values were calculated beforehand in the DFT code, with the same PAW files. A threshold shift is the vacuum step of a blank, which is the same stack with a layer of HfO₂, less this stack's. The blank's layer has as many cations as this one. What HSE06 adds to the blank is taken from a blank with eight. No cell was tested for whether bonds still join the silica to the hafnia.", "check_against_measurements": "At this dose the method failed its check. With La, Al and Y, mean shifts from the blank were 0.37 V off, where predicting no shift gives 0.29, though the three came out in the measured order. From the stack with no layer, which wasn't the check's zero, they were 0.20 V off. The measured values were interpolated or scaled from other doses, and the other elements and quantities are unchecked at this one. No measured shift was compared for Rb. Measured with Sr alone, in other stacks: the most negative of five caps of unknown dose (Kirsch et al., Applied Physics Letters, 2008), whose shifts were 0.25 to 0.6 V in size (Sivasubramani et al., VLSI Symposium 2007).", "limits": "There is no silicon channel, gate metal or fixed charge, and the layer was put at the interface by hand. The potentials have no explicit long-range electrostatics. PET-MAD's energies favour large dipoles more than r²SCAN's do, so it probably exaggerates differences between layers. The slab's free faces can set its gap. The melt's height is fixed by an assumed volume for each oxide, which the added thickness mostly repeats.", "note": "This is one small glass. Its step scatters from glass to glass by 0.6 to 1.2 V, depending on the layer, so only the mean of many is a prediction. A state's shares are as the DFT code divides it among the atoms, and another division would give other shares.", "zero_of_the_shifts": "The blank only adds HfO₂ to HfO₂, which should shift nothing, yet its vacuum step lies 0.41 ± 0.05 V from that of the stack with no layer, for an unknown cause. So the zero of these shifts is unsure by about that much, and those from the blank were mostly more negative than the measured ones.", "threshold_shift_of_all_cells_V": {"mean": -2.36, "standard_error": 0.113, "cells": 120, "mean_from_the_stack_with_no_layer": -1.944}, "r2SCAN": {"vacuum_step_hafnia_less_silica_eV": 1.238, "slab_gap_eV": 1.463, "highest_filled_state_shares": {"Si": 0.0, "O": 0.89, "Hf": 0.0, "Sr": 0.03, "Rb": 0.07}, "lowest_empty_state_shares": {"Si": 0.32, "O": 0.66, "Hf": 0.0, "Sr": 0.0, "Rb": 0.02}, "threshold_shift_V": -2.991, "largest_force_left_eV_per_angstrom": 0.091, "dopants": {"Rb": {"effective_coordination_number": 5.54, "oxygen_bond_angstrom": 2.894, "share_of_its_oxygens_on_Si": 0.61, "share_of_its_oxygens_on_Hf": 0.32}, "Sr": {"effective_coordination_number": 5.51, "oxygen_bond_angstrom": 2.546, "share_of_its_oxygens_on_Si": 0.3, "share_of_its_oxygens_on_Hf": 0.6}}, "Si_O_Si_bridges": 45, "oxygens_on_one_Si": 6, "O_O_bonds": 0}, "structure_from_the_learned_potentials": {"cell_angstrom": [10.5, 10.5, 31.0], "elements": "Si O O O O O O O O O Si O Si O O Si Si Si O O O O Si O O O O O Si O O Si O O O Si Si O O O O O O O O Si O Si O O Si Si Si O Si Si Si Si O O Si O O Si O O O Si O O Si O O O Hf Hf Hf O O Hf Hf O O O O Hf O O O Hf O O Hf O O O Hf O O Hf Hf Hf O Hf O O O O Hf O Hf O O O Hf Hf O O O O Hf O Hf O Hf O O O O Hf O O O O O O O Hf O O O O Hf Hf Sr O O Rb O O Sr Rb Sr O O O Rb Rb Sr Rb O O Rb Sr Sr", "tags": "101111111000101100001001001001001111110001001000101111111000110011000111211211111111222211121212121221211221222221112122212122121222112111211222111111111111111111111", "positions_angstrom": [[3.444, 5.723, 12.262], [1.604, 3.578, 8.802], [8.813, 1.588, 9.932], [9.916, 3.578, 10.688], [4.12, 6.124, 13.611], [8.554, 9.561, 9.904], [7.05, 0.562, 12.904], [4.03, 6.397, 10.868], [5.522, 10.07, 10.911], [5.848, 6.997, 9.165], [1.526, 3.075, 7.269], [8.261, 9.441, 5.538], [7.451, 2.035, 13.518], [1.726, 1.472, 7.204], [10.213, 10.143, 14.659], [10.156, 1.038, 13.95], [8.939, 3.014, 6.184], [4.393, 4.19, 7.211], [9.164, 0.213, 7.661], [5.529, 4.785, 6.152], [4.091, 1.75, 10.415], [5.599, 0.946, 6.366], [9.341, 0.075, 6.043], [7.99, 2.84, 12.162], [7.541, 5.536, 7.722], [2.897, 3.779, 6.605], [0.956, 1.945, 14.391], [0.413, 10.182, 5.781], [8.28, 0.438, 8.981], [9.876, 7.554, 11.719], [4.138, 5.215, 8.444], [7.196, 8.347, 6.17], [0.755, 5.574, 10.182], [7.444, 8.581, 12.01], [10.062, 1.222, 12.282], [9.265, 2.245, 11.328], [2.263, 8.797, 9.269], [1.853, 6.313, 12.298], [1.435, 9.415, 8.021], [3.192, 10.084, 6.133], [8.231, 4.339, 5.48], [6.341, 2.812, 14.297], [5.116, 2.912, 7.907], [6.744, 0.899, 8.696], [8.27, 6.916, 9.988], [7.1, 5.345, 6.162], [7.702, 2.66, 7.208], [7.386, 6.855, 8.666], [2.922, 9.909, 10.253], [7.171, 6.848, 5.482], [0.9, 3.967, 10.206], [4.295, 6.587, 9.3], [3.267, 2.616, 11.606], [3.885, 4.114, 11.894], [4.334, 0.144, 9.976], [8.593, 8.26, 10.906], [6.246, 9.728, 12.362], [1.708, 10.411, 6.765], [7.702, 8.119, 7.699], [9.097, 1.572, 5.392], [2.588, 1.625, 14.43], [3.265, 2.745, 15.339], [4.488, 10.1, 8.362], [6.295, 1.896, 7.504], [1.242, 8.07, 10.238], [1.764, 3.061, 11.216], [5.653, 8.899, 6.188], [4.717, 10.113, 6.753], [10.487, 3.394, 6.695], [3.198, 1.663, 12.883], [0.791, 6.861, 11.176], [3.312, 7.694, 8.682], [4.756, 5.952, 25.608], [1.068, 5.895, 21.903], [4.899, 5.69, 20.118], [6.195, 9.455, 24.081], [0.187, 2.404, 19.834], [6.612, 4.27, 19.789], [4.374, 4.524, 18.582], [7.499, 0.592, 21.404], [2.444, 7.716, 21.399], [4.305, 3.748, 21.012], [6.839, 2.484, 21.957], [6.347, 5.854, 21.975], [2.315, 5.954, 25.556], [0.945, 2.454, 24.076], [10.007, 9.454, 25.608], [5.08, 0.705, 23.79], [3.604, 6.058, 21.708], [5.206, 2.692, 19.326], [8.542, 9.156, 20.881], [10.329, 7.704, 23.793], [2.022, 7.156, 17.997], [5.082, 7.703, 23.794], [0.174, 6.107, 18.192], [10.331, 4.205, 23.792], [10.326, 9.6, 20.104], [2.315, 2.454, 25.549], [2.814, 6.297, 16.482], [8.861, 4.202, 25.185], [6.198, 2.454, 24.086], [7.663, 4.305, 21.434], [10.007, 5.953, 25.607], [7.242, 7.71, 21.43], [3.57, 9.323, 21.184], [5.081, 4.202, 23.793], [2.356, 0.701, 23.594], [9.42, 3.889, 20.532], [0.946, 5.955, 24.082], [2.315, 9.457, 25.554], [3.608, 4.201, 25.182], [7.566, 2.456, 25.564], [7.609, 4.199, 23.601], [3.802, 1.322, 19.949], [2.516, 4.249, 21.543], [10.462, 5.736, 20.134], [7.608, 0.709, 23.601], [1.259, 0.58, 19.787], [7.608, 7.703, 23.6], [4.756, 9.453, 25.605], [3.609, 0.702, 25.179], [9.789, 9.586, 18.243], [6.195, 5.952, 24.083], [6.049, 7.418, 19.874], [3.61, 7.702, 25.183], [7.565, 9.457, 25.554], [6.328, 9.487, 22.007], [2.358, 4.205, 23.595], [1.108, 9.5, 21.951], [8.86, 7.703, 25.184], [10.009, 2.452, 25.605], [10.329, 0.703, 23.79], [0.852, 7.758, 20.041], [1.389, 4.18, 19.841], [4.756, 2.451, 25.608], [1.474, 2.412, 21.859], [2.532, 8.941, 17.452], [2.583, 0.567, 21.344], [7.566, 5.955, 25.556], [3.352, 7.056, 19.481], [8.671, 6.304, 20.876], [2.358, 7.703, 23.599], [0.946, 9.454, 24.08], [8.861, 0.703, 25.184], [3.797, 8.18, 15.117], [5.83, 2.391, 17.489], [10.216, 2.23, 17.982], [7.903, 7.336, 17.889], [2.886, 0.17, 15.05], [6.224, 9.792, 16.99], [7.918, 0.713, 17.853], [7.953, 8.598, 14.94], [1.006, 0.164, 16.848], [6.618, 6.057, 15.861], [5.367, 9.193, 13.542], [9.308, 1.057, 20.585], [8.028, 4.017, 16.887], [6.823, 5.678, 13.326], [4.667, 4.656, 16.108], [6.333, 3.881, 10.282], [6.498, 0.945, 19.766], [8.79, 1.852, 14.465], [1.034, 4.143, 16.296], [4.752, 9.475, 18.962], [5.21, 0.973, 15.617]]}, "structure_after_r2SCAN": {"cell_angstrom": [10.5, 10.5, 31.0], "elements": "Si O O O O O O O O O Si O Si O O Si Si Si O O O O Si O O O O O Si O O Si O O O Si Si O O O O O O O O Si O Si O O Si Si Si O Si Si Si Si O O Si O O Si O O O Si O O Si O O O Hf Hf Hf O O Hf Hf O O O O Hf O O O Hf O O Hf O O O Hf O O Hf Hf Hf O Hf O O O O Hf O Hf O O O Hf Hf O O O O Hf O Hf O Hf O O O O Hf O O O O O O O Hf O O O O Hf Hf Sr O O Rb O O Sr Rb Sr O O O Rb Rb Sr Rb O O Rb Sr Sr", "tags": "101111111000101100001001001001001111110001001000101111111000110011000111211211111111222211121212121221211221222221112122212122121222112111211222111111111111111111111", "positions_angstrom": [[3.47, 5.703, 12.225], [1.604, 3.578, 8.802], [8.85, 1.621, 9.86], [9.888, 3.612, 10.698], [4.279, 6.021, 13.507], [8.573, 9.564, 9.894], [7.122, 0.511, 12.802], [3.994, 6.419, 10.826], [5.52, 10.041, 10.9], [5.848, 6.997, 9.165], [1.526, 3.075, 7.269], [8.261, 9.441, 5.538], [7.431, 1.99, 13.451], [1.726, 1.472, 7.204], [10.154, 10.17, 14.614], [10.144, 1.058, 13.891], [8.939, 3.014, 6.184], [4.393, 4.19, 7.211], [9.164, 0.213, 7.661], [5.529, 4.785, 6.152], [4.087, 1.74, 10.341], [5.599, 0.946, 6.366], [9.341, 0.075, 6.043], [7.94, 2.822, 12.091], [7.541, 5.536, 7.722], [2.897, 3.779, 6.605], [0.975, 1.944, 14.215], [0.413, 10.182, 5.781], [8.28, 0.438, 8.981], [9.904, 7.549, 11.704], [4.138, 5.215, 8.444], [7.196, 8.347, 6.17], [0.791, 5.552, 10.195], [7.45, 8.529, 11.956], [10.012, 1.19, 12.212], [9.241, 2.25, 11.288], [2.269, 8.784, 9.261], [1.881, 6.284, 12.306], [1.435, 9.415, 8.021], [3.192, 10.084, 6.133], [8.231, 4.339, 5.48], [6.259, 2.692, 14.2], [5.116, 2.912, 7.907], [6.744, 0.899, 8.696], [8.306, 6.909, 9.956], [7.1, 5.345, 6.162], [7.702, 2.66, 7.208], [7.386, 6.855, 8.666], [2.922, 9.889, 10.244], [7.171, 6.848, 5.482], [0.885, 3.943, 10.213], [4.288, 6.6, 9.278], [3.242, 2.58, 11.542], [3.826, 4.096, 11.762], [4.332, 0.129, 9.981], [8.626, 8.247, 10.886], [6.275, 9.683, 12.341], [1.708, 10.411, 6.765], [7.702, 8.119, 7.699], [9.097, 1.572, 5.392], [2.59, 1.538, 14.322], [3.304, 2.617, 15.235], [4.488, 10.1, 8.362], [6.295, 1.896, 7.504], [1.256, 8.025, 10.206], [1.714, 2.964, 11.18], [5.653, 8.899, 6.188], [4.717, 10.113, 6.753], [10.487, 3.394, 6.695], [3.242, 1.601, 12.785], [0.827, 6.842, 11.189], [3.323, 7.707, 8.629], [4.935, 5.579, 25.407], [1.233, 5.533, 21.702], [5.06, 5.335, 19.949], [6.374, 9.082, 23.88], [0.335, 2.045, 19.662], [6.793, 3.904, 19.594], [4.534, 4.142, 18.446], [7.674, 0.219, 21.207], [2.607, 7.346, 21.218], [4.471, 3.378, 20.844], [6.99, 2.11, 21.735], [6.506, 5.485, 21.772], [2.493, 5.581, 25.355], [1.123, 2.081, 23.875], [10.186, 9.081, 25.406], [5.259, 0.332, 23.589], [3.764, 5.684, 21.524], [5.38, 2.319, 19.19], [8.681, 8.776, 20.616], [10.508, 7.331, 23.592], [2.17, 6.89, 17.849], [5.26, 7.33, 23.593], [0.266, 5.818, 18.008], [10.509, 3.832, 23.591], [10.485, 9.252, 19.91], [2.493, 2.081, 25.348], [3.016, 5.957, 16.425], [9.039, 3.829, 24.984], [6.376, 2.081, 23.885], [7.83, 3.944, 21.245], [10.186, 5.58, 25.406], [7.411, 7.341, 21.236], [3.722, 8.962, 21.038], [5.259, 3.83, 23.592], [2.535, 0.328, 23.393], [9.575, 3.529, 20.336], [1.124, 5.582, 23.88], [2.493, 9.084, 25.353], [3.787, 3.828, 24.981], [7.744, 2.083, 25.362], [7.787, 3.826, 23.4], [3.986, 0.937, 19.792], [2.673, 3.883, 21.342], [10.617, 5.381, 19.939], [7.787, 0.336, 23.4], [1.431, 0.231, 19.566], [7.786, 7.33, 23.399], [4.934, 9.08, 25.404], [3.787, 0.329, 24.978], [9.954, 9.233, 18.043], [6.373, 5.579, 23.882], [6.221, 7.053, 19.678], [3.788, 7.329, 24.982], [7.744, 9.084, 25.353], [6.503, 9.12, 21.8], [2.537, 3.832, 23.394], [1.255, 9.148, 21.741], [9.038, 7.33, 24.982], [10.187, 2.079, 25.404], [10.508, 0.33, 23.588], [1.016, 7.404, 19.855], [1.537, 3.818, 19.634], [4.934, 2.078, 25.407], [1.631, 2.043, 21.656], [2.771, 8.659, 17.356], [2.721, 0.199, 21.164], [7.744, 5.582, 25.355], [3.513, 6.713, 19.316], [8.826, 5.927, 20.682], [2.536, 7.33, 23.398], [1.124, 9.081, 23.879], [9.039, 0.33, 24.983], [4.634, 7.659, 15.42], [5.987, 2.044, 17.322], [10.299, 1.886, 17.823], [8.071, 7.127, 17.729], [2.826, 0.082, 14.911], [6.287, 9.414, 16.738], [8.046, 0.377, 17.593], [8.178, 8.389, 14.777], [1.186, -0.132, 16.741], [6.502, 6.048, 15.746], [5.445, 9.163, 13.551], [9.509, 0.673, 20.457], [8.129, 3.861, 17.011], [6.933, 5.501, 13.306], [4.83, 4.278, 16.039], [6.257, 3.905, 10.304], [6.698, 0.567, 19.549], [8.788, 1.905, 14.38], [1.139, 3.907, 16.262], [4.932, 9.144, 18.869], [5.18, 0.659, 15.475]]}, "run_times": ["melt and quench of 2 cells with the learned potential PET-MAD, 64 runs (165 atoms): 2,137 to 5,387 s each on 4 vCPUs (AMD EPYC, Intel Xeon).", "r²SCAN relaxation, 121 runs (165 atoms): 129 to 1,321 s each on 16 vCPUs (AMD EPYC, Intel Xeon).", "HSE06 single point, 4 runs (165 atoms): 450 to 978 s each on 16 vCPUs (AMD EPYC, Intel Xeon)."]}